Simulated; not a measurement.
{"formula": "Mg4Rh3Pd", "space_group": "I4/mmm", "property": "plasma frequency and Fermi velocity", "method": {"name": "r²SCAN", "program": "The DFT code and BoltzTraP2 26.3.1", "known_error": "In our tests on 28 metals, its plasma frequencies missed the measured ones by 13% in the median and were mostly too high, most of all in the magnets Fe and FeSn, at 1.7 and 2.6 times the measured."}, "notes": ["BoltzTraP2 interpolated the bands from 2616 irreducible k-points. The sums over the Fermi surface are at 300 K, without spin–orbit coupling. The plasma frequency is Drude's, unscreened. All electrons are taken to have one mean free path λ, which isn't calculated. Correlations that make electrons heavier are left out."], "values": {"plasma_frequency_eV": 5.85, "rms_fermi_velocity_1e5_m_per_s": 6.87, "resistivity_times_mean_free_path_1e-16_ohm_m2": 10.4, "lowest_plasma_frequency_eV": 5.74, "highest_plasma_frequency_eV": 5.9, "resistivity_times_mean_free_path_along_best_axis_1e-16_ohm_m2": 10.1, "resistivity_times_mean_free_path_along_worst_axis_1e-16_ohm_m2": 10.9}, "structure": {"cell": {"a": 4.389, "c": 12.394}, "sites": [["Mg", "8g", 0, 0.5, 0.1268], ["Rh", "2a", 0, 0, 0], ["Rh", "4e", 0, 0, 0.2494], ["Pd", "2b", 0, 0, 0.5]], "relaxed_in": "r²SCAN", "starting_structure": "a calculated one from the Alexandria database"}, "ground_state": {"method": "r²SCAN", "program": "dft", "energy_above_hull_meV_per_atom": 0, "magnetic_order": "none"}, "notes_on_the_results": {"notes": ["The plasma frequency is 5.90 eV in the ab plane and 5.74 along c, with a root mean square of 5.85. On their own k-mesh, these sums have 0.41 states per eV and atom at the Fermi level.", "The resistivity times λ is 10.1 × 10⁻¹⁶ Ω m² in the ab plane and 10.9 along c, with a harmonic mean of 10.4."]}, "run_times": {"this_property": ["r²SCAN single point with band energies, 2 runs (8 atoms, 400 k-points): 14 s (bands at 87 k-points) and 17 s (bands at 161 k-points) on 4 vCPUs (AMD EPYC).", "r²SCAN single point with band energies, 8 runs (8 atoms, 400 k-points): from 10 s (bands at 320 k-points) to 19 s (bands at 1,308 k-points) on 16 vCPUs (AMD EPYC), summing to 1.8 min.", "BoltzTraP2, band interpolation and Boltzmann transport, 5 runs (8 atoms, 6 bands): from 12 s (161 irreducible k-points) to 61 s (2,616 irreducible k-points) on 4 vCPUs (AMD EPYC), summing to 1.9 min.", "Together these used 38 vCPU-minutes."]}}